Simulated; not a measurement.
{"formula": "CaTi2WO8", "space_group": "C2/m", "property": "elastic stiffness", "method": {"name": "r²SCAN, from the stresses under strains of about 1% with the atoms relaxed, at 0 K", "program": "dft", "known_error": "In our tests of r²SCAN on semiconductors and insulators without moments, the bulk modulus was typically 6% from the measured one (167 crystals), and the shear modulus 4%, mostly too high (57)."}, "notes": ["The constants are the independent ones, in Voigt's notation, with x along a and y in the plane of a and b.", "The first three moduli are a polycrystal's, as Hill's means of Reuss's and Voigt's bounds, and they give the sound speeds and the Debye temperature. The hydrostatic bulk modulus is a single crystal's, in the limit of zero pressure. The minimum conductivity is Cahill's estimate of what vibrations alone would carry in the same solid fully disordered, at high temperature, and isn't the crystal's.", "An elastically stable crystal can still have unstable vibrations.", "The values leave out spin–orbit coupling.", "The remaining notes are on the crystal's structure and ground state.", "The gap in r²SCAN is typically 20 to 30% too narrow, by our tests."], "caution": "Some of these results are doubtful; see the notes after them.", "structure": {"cell": {"a": 7.043, "b": 6.386, "c": 6.456, "beta": 95.4}, "sites": [["Ca", "2a", 0, 0, 0], ["Ti", "4i", 0.4573, 0, 0.7697], ["W", "2c", 0, 0, 0.5], ["O", "4i", 0.2721, 0, 0.5326], ["O", "4i", 0.3259, 0, 0.9931], ["O", "8j", 0, 0.2099, 0.2873]], "relaxed_in": "r²SCAN", "starting_structure": "a calculated one from the Alexandria database"}, "values": {"bulk_modulus_GPa": 90.7, "shear_modulus_GPa": 61.4, "young_modulus_GPa": 150, "poisson_ratio": 0.22, "elastically_stable": true, "elastic_constants_GPa": {"C11": 118, "C12": 60.6, "C13": -11.5, "C22": 387, "C23": 164, "C33": 281, "C44": 115, "C55": 56.0, "C66": 45.4, "C15": 41.4, "C25": -30.0, "C35": 13.5, "C46": 1.2}, "density_g_per_cm3": 5.14, "hydrostatic_bulk_modulus_GPa": 46.8, "bulk_modulus_bounds_GPa": [46.8, 135], "shear_modulus_bounds_GPa": [41.3, 81.5], "universal_anisotropy_index": 6.8, "bulk_over_shear_modulus": 1.48, "young_moduli_along_x_y_z_GPa": [51.2, 159, 147], "linear_compressibilities_along_x_y_z_per_TPa": [18.3, -5.17, 8.21], "longitudinal_sound_speed_km_per_s": 5.79, "transverse_sound_speed_km_per_s": 3.45, "mean_sound_speed_km_per_s": 3.82, "debye_temperature_K": 497, "minimum_lattice_thermal_conductivity_W_per_m_K": 1.3}, "ground_state": {"method": "r²SCAN", "program": "dft", "energy_above_hull_meV_per_atom": 121, "magnetic_order": "none"}, "notes_on_the_results": {"notes": ["The crystal is so anisotropic that its polycrystal's moduli are only a rough guide."]}, "run_times": {"this_property": ["r²SCAN relaxation in a fixed cell for the elastic constants, 9 runs (12 atoms, 128 k-points): from 7 s (2 steps) to 23 s (5 steps) on 16 vCPUs, summing to 1.9 min."]}}